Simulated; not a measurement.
{"formula": "CmIr2", "space_group": "Fd-3m", "property": "electric field gradients and quadrupole couplings", "method": {"name": "r²SCAN", "program": "dft", "known_error": "These runs use the DFT code's usual PAW data, as the ground state did."}, "notes": ["The gradients are for atoms at rest. Vzz is the tensor's principal value of largest size. A coupling is the size of eQVzz/h, for the isotope's tabulated quadrupole moment Q (Stone, IAEA, INDC(NDS)-0833, 2021).", "Spin–orbit coupling is left out, which can move the gradients at and beside Cm and Ir. In our tests it moved some heavy elements' by next to nothing, and Bi's in Bi₂Se₃ by over half.", "The gradients are those of the magnetic state, whose order, uneven filling of the orbitals or slight distortion can give a site a gradient or an asymmetry that the structure's symmetry forbids. Where it makes a site's atoms differ, the largest is given. An NQR line leaves out the hyperfine field of that order, which would split it.", "The remaining notes are on the crystal's structure and ground state.", "Nearly all the compounds of Cm from which the hull is built are copies of like elements' compounds, so a missing competing phase is likelier than usual.", "r²SCAN can choose the wrong magnetic order in a metal."], "caution": "The crystal's structure or ground state is in some doubt; see the notes after the results.", "structure": {"origin_choice": 2, "cell": {"a": 7.591}, "sites": [["Cm", "8a", 0.125, 0.125, 0.125], ["Ir", "16d", 0.5, 0.5, 0.5]], "relaxed_in": "r²SCAN", "starting_structure": "a measured one from the Crystallography Open Database"}, "values": {"sites": {"Cm": {"Vzz_1e21_V_per_m2": 0.0}, "Ir": {"Vzz_1e21_V_per_m2": -23.1, "asymmetry": 0.0, "Vzz_axis": "along ⟨111⟩", "isotope": "191Ir", "quadrupole_coupling_size_MHz": 455, "highest_NQR_line_MHz": 228}}}, "ground_state": {"method": "r²SCAN", "program": "dft", "energy_above_hull_meV_per_atom": 0, "magnetic_order": "ferromagnetic"}, "notes_on_the_results": {"notes": ["Among the atoms of Ir, Vzz lies along 4 different directions.", "By Löwdin's projections in the DFT code, Ir's d orbitals hold 7.94 electrons, and dxy + dx²−y² − (dxz + dyz)/2 − dz² is +0.24, with z along the axis of Vzz. These counts move charge from anions to cations, so they compare only between sites with like neighbours, and to about 0.03 electron. A positive imbalance makes Vzz more positive, but uneven p orbitals, which aren't counted, often outweigh it.", "The gradient at Ir is less sure than the known error says.", "The remaining notes are on the crystal's structure and ground state.", "Spin–orbit coupling takes the ground state's density of states at the Fermi level from 0.45 to 0.65 per eV per atom. So large a change may come from a sharp peak, and is then unreliable."]}, "run_times": {"this_property": ["r²SCAN single point with electric field gradients (6 atoms, 15×15×15 k-mesh, spin-polarised): 2.3 min on 4 vCPUs (Intel Xeon).", "r²SCAN single point with electric field gradients on a coarser k-mesh as a check (6 atoms, 12×12×12 k-mesh, spin-polarised): 59 s on 4 vCPUs (Intel Xeon).", "r²SCAN single point (6 atoms, 1,024 k-points, spin-polarised): 29 s on 4 vCPUs (AMD EPYC).", "Together these used 15 vCPU-minutes."]}}